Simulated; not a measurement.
{"formula": "Gd2O2Se", "space_group": "P-3m1", "property": "band gap and magnetic moments under pressure", "method": {"name": "r²SCAN, from cells of slightly less and more volume with the shape and atoms relaxed, at 0 K", "program": "dft", "known_error": "In our tests of r²SCAN on nine mostly stiff crystals without moments, the gap's dE/d ln V was on average 1.0 eV from the measured one and its dE/dP 7 meV per GPa, though a soft crystal's error per GPa can be many times that, and those tests say nothing of a magnet's slopes."}, "notes": ["The remaining notes are on the crystal's structure and ground state.", "The gap in r²SCAN is typically 20 to 30% too narrow, by our tests.", "r²SCAN can choose the wrong magnetic order, or give one to a crystal that really has none."], "caution": "The crystal's structure or ground state is in some doubt; see the notes after the results.", "values": {"gap_slope_with_pressure_meV_per_GPa": 22.6, "gap_slope_with_log_volume_eV": -2.56, "least_direct_gap_slope_with_log_volume_eV": -2.79, "log_moment_slope_with_log_volume": 0.02, "hydrostatic_bulk_modulus_GPa": 113}, "structure": {"cell": {"a": 3.891, "c": 6.878}, "sites": [["Gd", "2d", "1/3", "2/3", 0.2898], ["O", "2d", "1/3", "2/3", 0.6251], ["Se", "1a", 0, 0, 0]], "relaxed_in": "r²SCAN", "starting_structure": "a measured one from the Crystallography Open Database"}, "ground_state": {"method": "r²SCAN", "program": "dft", "energy_above_hull_meV_per_atom": 0, "band_gap_eV": 2.46, "magnetic_order": "antiferromagnetic"}, "notes_on_the_results": {"notes": ["With 2% less and more volume (steps of 0.02 in ln V), and the shape and atoms relaxed, in the same magnetic order, the pressure changes by +2.37 and −2.16 GPa, which is a bulk modulus of 113 GPa. Each 1% of volume changes a by 0.34% and c by 0.33%.", "The r²SCAN gap changes by +48 meV when squeezed and by −54 meV when stretched, so dE/d ln V is −2.56 eV and dE/dP is 22.6 meV per GPa.", "The least direct gap changes by +53 meV when squeezed and by −59 meV when stretched, so its dE/d ln V is −2.79 eV and its dE/dP is 24.6 meV per GPa.", "The integral of the spin density's size, which is 2.83 μB per atom, changes by −0.04% when squeezed and by +0.03% when stretched, so d ln m/d ln V is 0.02.", "The remaining notes are on the crystal's structure and ground state.", "Learned potentials relaxed some other structures of this formula and put them higher, and DFT didn't calculate them, so one may still be lower."]}, "run_times": {"this_property": ["r²SCAN relaxation in a fixed cell, 7 runs (10 atoms, 240 k-points, spin-polarised): from 17 s (3 steps) to 28 s (4 steps) on 16 vCPUs (AMD EPYC), summing to 2.5 min.", "r²SCAN single point with band energies, 3 runs (10 atoms, 240 k-points, spin-polarised): from 12 s (bands at 63 k-points) to 24 s (bands at 74 k-points) on 16 vCPUs, summing to 53 s.", "Together these used 54 vCPU-minutes."]}}